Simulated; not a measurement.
{"material": "amorphous Ge₀.₇Si₀.₃O₂ on monolayer WS₂", "family": "amorphous insulators on monolayer channels", "design": {"channel": "WS2", "host": "Ge", "guest": "Si", "share": 0.3, "nitrogen": 0}, "what": "one periodic stack of amorphous Ge₀.₇Si₀.₃O₂ and monolayer WS₂, with two interfaces", "formula": "W12Ge30H8O90S24Si13", "method": "A stack is periodic, with one perfect trigonal prismatic sheet of 12 formula units between the two faces of a film of the insulator. The film was melted and quenched alone by the learned potential PET-MAD, with every mass set to 25 u, and four hydrogens on each face, which extra anions balance (two H₂O in an oxide). Restraints kept it within 21 Å, the anions apart, and each hydrogen on an anion near its face. That potential, with D3's dispersion, laid the sheet on the film and set the stack's height. Then r²SCAN+rVV10 relaxed its atoms for up to about eight steps at Γ, and r²SCAN at one other k-point lined up the sheet and the film's middle by the potentials at their atoms. The insulator's edges are medians over 6 cells of the glass alone, which PET-MAD quenched and r²SCAN relaxed. They are from PBE0 with 1/ε∞ of exact exchange, in one snapshot of PET-MAD's zero-point and 300 K vibrations. The sheet is cut from the 2H crystal, as r²SCAN+rVV10 relaxes that. Its edges are the free sheet's in HSE06, each moved as spin–orbit coupling moves r²SCAN's. The code is our DFT code, but for the crystal, the spin–orbit shifts and the glass's ε∞, which are VASP's.", "check_against_measurements": {"summary": "This method failed its check, against 20 barriers for holes by photoemission on MoS₂ and WS₂ of one or more layers. A change of insulator was 1.31 eV off (root mean square), where 0.5 was allowed and predicting no change gives 1.28. The values were 1.0 eV off, and the worst, one each of TiO₂ and ZnO, 2.5 eV. Three changes of channel on silica were 0.95 eV off, against 0.57. Six conduction edges by internal photoemission were from 0.4 eV too low to 1.4 eV too high. These figures are from before hydrogen was tethered to the anions in the melt. The channel's gap, which the barrier for electrons subtracts, is unchecked, as are the density, the permittivity and the bonds.", "properties": {}}, "caveats": ["The barriers rest on the dipoles of the film's faces, which the potential and the assumed amount of hydrogen set, and the standard errors leave that out. The potential feels no long-range field, and nothing keeps a film unpolarised. So a stack's barriers are for the film's middle, between faces whose own can differ by 2 eV. An insulator that is grown on a sheet may meet it quite differently, and its screening of the sheet's gap isn't included.", "A stack has a gap if r²SCAN gives it over 0.3 eV at its one k-point. The others are averaged in, and the mean is unsound if they are the majority.", "By our own rule, a cell is partly crystallised if its cations' strongest Bragg peak is over half a perfect crystal's. Glassy ones have 0.15 to 0.4 of it, and some lie between.", "The hybrid's gaps of these glasses can miss those of real films by about 2 eV either way. Silica's is 9.9 eV against a measured 8.9 (Afanas'ev and Stesmans, 2000).", "The quick quench leaves defects in some films, such as molecules of water, or silicon with under four anions."], "this_stack": {"electron_barrier_ev": 0.639, "hole_barrier_ev": 4.722, "r2scan_gap_at_one_k_point_ev": 2.206}, "mean_of_all_stacks": {"electron_barrier_ev": 1.052, "hole_barrier_ev": 4.305, "percent_with_a_gap": 81.25}, "partly_crystallised": false, "strongest_bragg_peak_of_the_cations": 0.219, "closest_pair_across_without_hydrogen": {"atoms": "S–O", "angstrom": 2.91}, "hydrogens_on_no_anion": 0, "oxygens_with_two_or_more_hydrogens": 0, "silicons_with_under_four_anions": 0, "quench_ps": 14.4, "structure_from_learned_potential": {"lattice_angstrom": [[10.97, 0.0, 0.0], [-5.485, 9.5, 0.0], [0.0, 0.0, 29.02]], "sites_fractional": [["W", 0.1619, 0.6735, 0.0465], ["S", 0.8295, 0.3403, 0.9932], ["S", 0.8287, 0.3416, 0.1006], ["W", 0.3291, 0.0076, 0.0465], ["S", 0.9954, 0.6744, 0.9928], ["S", 0.9954, 0.6739, 0.1006], ["W", 0.1629, 0.1745, 0.0473], ["S", 0.8296, 0.8421, 0.9935], ["S", 0.8288, 0.8396, 0.101], ["W", 0.3295, 0.5077, 0.0471], ["S", 0.9957, 0.1739, 0.9938], ["S", 0.9969, 0.1755, 0.1015], ["W", 0.4962, 0.8408, 0.0471], ["S", 0.1625, 0.5066, 0.9931], ["S", 0.1627, 0.5084, 0.1009], ["W", 0.4958, 0.341, 0.0467], ["S", 0.1622, 0.0078, 0.9931], ["S", 0.1629, 0.0072, 0.1008], ["W", 0.6623, 0.674, 0.0469], ["S", 0.3289, 0.3409, 0.9932], ["S", 0.33, 0.3413, 0.101], ["W", 0.8306, 0.0078, 0.0481], ["S", 0.4961, 0.675, 0.9931], ["S", 0.4961, 0.6749, 0.101], ["W", 0.6628, 0.1745, 0.0473], ["S", 0.3301, 0.8411, 0.9928], ["S", 0.3278, 0.8407, 0.0997], ["W", 0.8288, 0.5075, 0.0467], ["S", 0.4968, 0.174, 0.993], ["S", 0.4951, 0.1739, 0.1006], ["W", 0.9955, 0.8407, 0.047], ["S", 0.6627, 0.5076, 0.9927], ["S", 0.6624, 0.5075, 0.1005], ["W", 0.9964, 0.3411, 0.0473], ["S", 0.6665, 0.0091, 0.9948], ["S", 0.662, 0.008, 0.1014], ["O", 0.1834, 0.4007, 0.4645], ["Si", 0.3599, 0.2349, 0.7435], ["O", 0.2795, 0.7768, 0.5608], ["O", 0.1325, 0.1187, 0.5107], ["Ge", 0.7569, 0.4842, 0.6755], ["Si", 0.0726, 0.8838, 0.6241], ["O", 0.3811, 0.511, 0.8153], ["O", 0.1559, 0.7007, 0.2783], ["O", 0.4792, 0.9385, 0.4339], ["O", 0.6325, 0.695, 0.7701], ["O", 0.9163, 0.9304, 0.3552], ["O", 0.8912, 0.9162, 0.7063], ["O", 0.763, 0.4055, 0.7269], ["O", 0.9314, 0.2173, 0.5079], ["O", 0.8399, 0.7483, 0.8715], ["O", 0.327, 0.252, 0.884], ["O", 0.8822, 0.945, 0.7947], ["O", 0.873, 0.3425, 0.4338], ["Ge", 0.8219, 0.2801, 0.4903], ["O", 0.491, 0.396, 0.7486], ["O", 0.1306, 0.9397, 0.2667], ["O", 0.5105, 0.9619, 0.2862], ["O", 0.4639, 0.4476, 0.4103], ["Ge", 0.4916, 0.849, 0.2397], ["Ge", 0.3306, 0.1324, 0.6463], ["Si", 0.3851, 0.7702, 0.4282], ["Ge", 0.2711, 0.6416, 0.5942], ["Ge", 0.0897, 0.7942, 0.3056], ["O", 0.09, 0.0041, 0.8621], ["Ge", 0.802, 0.5908, 0.8447], ["O", 0.8248, 0.9953, 0.8844], ["Si", 0.0635, 0.6233, 0.6664], ["O", 0.2049, 0.9277, 0.3448], ["Si", 0.8129, 0.7698, 0.3374], ["Ge", 0.5328, 0.5237, 0.7907], ["O", 0.7259, 0.1806, 0.8571], ["O", 0.1253, 0.9037, 0.571], ["Ge", 0.5708, 0.816, 0.772], ["O", 0.2017, 0.6257, 0.8301], ["O", 0.9123, 0.7039, 0.3205], ["O", 0.824, 0.4019, 0.5299], ["Ge", 0.9139, 0.5088, 0.7598], ["Si", 0.8573, 0.9985, 0.7454], ["O", 0.887, 0.8881, 0.4937], ["O", 0.1242, 0.2388, 0.8139], ["O", 0.9069, 0.0608, 0.2724], ["Si", 0.2365, 0.0535, 0.3068], ["O", 0.6189, 0.4912, 0.8357], ["O", 0.7143, 0.4704, 0.2107], ["O", 0.3943, 0.7246, 0.7548], ["Ge", 0.2056, 0.5485, 0.4963], ["Ge", 0.076, 0.2231, 0.4791], ["Ge", 0.5623, 0.6336, 0.4132], ["O", 0.5744, 0.8775, 0.8276], ["O", 0.2253, 0.5316, 0.343], ["O", 0.1482, 0.0347, 0.65], ["Ge", 0.2194, 0.1619, 0.8376], ["O", 0.4015, 0.8765, 0.1954], ["O", 0.3918, 0.6721, 0.2574], ["O", 0.6133, 0.6751, 0.4702], ["O", 0.9053, 0.8161, 0.6251], ["O", 0.5711, 0.3688, 0.5533], ["O", 0.1757, 0.156, 0.3204], ["O", 0.5398, 0.9513, 0.9096], ["O", 0.7624, 0.6395, 0.6924], ["O", 0.2199, 0.2406, 0.7293], ["O", 0.3653, 0.2851, 0.6165], ["O", 0.8932, 0.8506, 0.2097], ["O", 0.0811, 0.6043, 0.4885], ["O", 0.3638, 0.6893, 0.4771], ["Ge", 0.8518, 0.4547, 0.3958], ["O", 0.3623, 0.0233, 0.5113], ["O", 0.0204, 0.3693, 0.8836], ["O", 0.4003, 0.1498, 0.2939], ["O", 0.6492, 0.1429, 0.493], ["O", 0.8365, 0.4777, 0.8782], ["Ge", 0.9936, 0.0896, 0.3258], ["Ge", 0.0491, 0.3911, 0.3327], ["O", 0.2299, 0.7369, 0.4098], ["Si", 0.8073, 0.7911, 0.6698], ["O", 0.9084, 0.5252, 0.6443], ["O", 0.3243, 0.1526, 0.7933], ["O", 0.1689, 0.578, 0.6436], ["O", 0.6544, 0.8827, 0.2181], ["Ge", 0.9086, 0.9219, 0.8521], ["O", 0.3951, 0.0431, 0.6123], ["Si", 0.5835, 0.7134, 0.6055], ["O", 0.1187, 0.7856, 0.6529], ["Ge", 0.232, 0.5944, 0.286], ["O", 0.396, 0.1576, 0.7029], ["O", 0.9428, 0.4608, 0.346], ["O", 0.6931, 0.9605, 0.7407], ["O", 0.47, 0.7168, 0.3951], ["O", 0.7072, 0.6794, 0.3778], ["O", 0.0559, 0.6052, 0.7226], ["O", 0.7233, 0.7712, 0.2931], ["O", 0.7863, 0.6225, 0.5332], ["O", 0.4463, 0.1774, 0.4312], ["O", 0.9195, 0.3863, 0.7966], ["O", 0.0891, 0.4209, 0.2716], ["Ge", 0.7385, 0.7438, 0.5136], ["O", 0.6653, 0.4289, 0.4689], ["Ge", 0.3006, 0.9436, 0.5638], ["Ge", 0.7375, 0.3298, 0.2266], ["O", 0.4397, 0.7118, 0.614], ["O", 0.8962, 0.6332, 0.7931], ["Si", 0.0443, 0.984, 0.4741], ["O", 0.9798, 0.2225, 0.3538], ["O", 0.1625, 0.4371, 0.7528], ["O", 0.5738, 0.171, 0.2127], ["O", 0.9562, 0.1677, 0.7412], ["O", 0.0347, 0.0925, 0.4349], ["O", 0.2155, 0.5057, 0.5536], ["O", 0.8923, 0.3479, 0.2047], ["Si", 0.5262, 0.3969, 0.6035], ["O", 0.6163, 0.3701, 0.6427], ["O", 0.5554, 0.5544, 0.6058], ["Ge", 0.6744, 0.0051, 0.8688], ["Ge", 0.7971, 0.8929, 0.2479], ["Ge", 0.4855, 0.0725, 0.4675], ["O", 0.6774, 0.3878, 0.3785], ["O", 0.7044, 0.2771, 0.2864], ["Si", 0.7119, 0.4558, 0.5223], ["Ge", 0.2805, 0.576, 0.7877], ["O", 0.1095, 0.885, 0.4589], ["O", 0.6632, 0.7897, 0.5582], ["Ge", 0.5535, 0.3569, 0.4216], ["Ge", 0.0903, 0.7203, 0.4445], ["Ge", 0.5386, 0.1302, 0.2732], ["O", 0.6724, 0.7957, 0.6508], ["Si", 0.1145, 0.2727, 0.7589], ["O", 0.9295, 0.6295, 0.4158], ["Ge", 0.8711, 0.35, 0.8545], ["H", 0.9893, 0.8929, 0.2214], ["H", 0.8005, 0.56, 0.2105], ["H", 0.4526, 0.9755, 0.1869], ["H", 0.9619, 0.3656, 0.229], ["H", 0.0522, 0.3111, 0.8684], ["H", 0.1547, 0.5498, 0.8525], ["H", 0.4181, 0.3272, 0.8741], ["H", 0.4578, 0.8717, 0.8964]]}, "structure_after_r2scan": {"lattice_angstrom": [[10.97, 0.0, 0.0], [-5.485, 9.5, 0.0], [0.0, 0.0, 29.02]], "sites_fractional": [["W", 0.215, 0.7746, 0.0495], ["S", 0.8824, 0.4418, 0.9958], ["S", 0.8826, 0.4422, 0.1038], ["W", 0.3823, 0.1095, 0.0492], ["S", 0.0486, 0.7751, 0.9955], ["S", 0.0491, 0.7751, 0.1039], ["W", 0.2157, 0.2749, 0.0497], ["S", 0.8824, 0.9419, 0.9957], ["S", 0.8824, 0.9421, 0.1039], ["W", 0.382, 0.6081, 0.0497], ["S", 0.0493, 0.2747, 0.9957], ["S", 0.0495, 0.2753, 0.104], ["W", 0.5495, 0.9419, 0.0492], ["S", 0.2154, 0.608, 0.9954], ["S", 0.2152, 0.608, 0.1037], ["W", 0.5493, 0.442, 0.0496], ["S", 0.2148, 0.1083, 0.9954], ["S", 0.216, 0.1085, 0.1037], ["W", 0.7158, 0.775, 0.0498], ["S", 0.3822, 0.4416, 0.9955], ["S", 0.3826, 0.4418, 0.1038], ["W", 0.8828, 0.1088, 0.05], ["S", 0.5489, 0.7739, 0.9958], ["S", 0.5487, 0.7752, 0.1036], ["W", 0.7157, 0.2754, 0.0499], ["S", 0.3817, 0.9416, 0.9955], ["S", 0.3826, 0.9434, 0.1025], ["W", 0.8823, 0.6087, 0.0497], ["S", 0.5498, 0.2758, 0.9953], ["S", 0.5485, 0.2753, 0.1037], ["W", 0.049, 0.9418, 0.0498], ["S", 0.716, 0.6087, 0.9955], ["S", 0.7155, 0.6083, 0.1039], ["W", 0.0491, 0.4416, 0.0497], ["S", 0.7176, 0.1102, 0.996], ["S", 0.7148, 0.1076, 0.1037], ["O", 0.1588, 0.3675, 0.476], ["Si", 0.3563, 0.2295, 0.742], ["O", 0.3597, 0.8014, 0.5714], ["O", 0.0868, 0.0637, 0.5117], ["Ge", 0.7768, 0.488, 0.6764], ["Si", 0.076, 0.8773, 0.6251], ["O", 0.3805, 0.4945, 0.8127], ["O", 0.1258, 0.656, 0.2779], ["O", 0.4463, 0.8939, 0.4316], ["O", 0.6282, 0.6879, 0.7665], ["O", 0.8826, 0.8865, 0.356], ["O", 0.8813, 0.9143, 0.7016], ["O", 0.7803, 0.415, 0.7292], ["O", 0.8931, 0.1649, 0.5042], ["O", 0.8292, 0.7503, 0.8697], ["O", 0.3131, 0.253, 0.8849], ["O", 0.8821, 0.9357, 0.7906], ["O", 0.85, 0.3039, 0.43], ["Ge", 0.7929, 0.2369, 0.4855], ["O", 0.4915, 0.3895, 0.7435], ["O", 0.0963, 0.8934, 0.2659], ["O", 0.4607, 0.9035, 0.2852], ["O", 0.4293, 0.4001, 0.4078], ["Ge", 0.4513, 0.7946, 0.2386], ["Ge", 0.3322, 0.1344, 0.6446], ["Si", 0.3504, 0.7251, 0.4279], ["Ge", 0.2827, 0.6371, 0.5979], ["Ge", 0.0562, 0.7476, 0.3042], ["O", 0.0932, 0.9966, 0.8575], ["Ge", 0.8014, 0.5933, 0.8449], ["O", 0.8473, 0.0172, 0.8796], ["Si", 0.0874, 0.6457, 0.6744], ["O", 0.171, 0.8807, 0.3438], ["Si", 0.7809, 0.7267, 0.3367], ["Ge", 0.534, 0.5156, 0.7866], ["O", 0.7226, 0.1798, 0.8559], ["O", 0.1304, 0.8522, 0.5758], ["Ge", 0.5695, 0.8103, 0.774], ["O", 0.2022, 0.6059, 0.8344], ["O", 0.8804, 0.6607, 0.3209], ["O", 0.8071, 0.3663, 0.5238], ["Ge", 0.927, 0.516, 0.7641], ["Si", 0.8516, 0.9936, 0.7431], ["O", 0.8495, 0.8465, 0.4768], ["O", 0.1174, 0.2299, 0.8117], ["O", 0.8777, 0.0154, 0.2711], ["Si", 0.203, 0.0068, 0.3059], ["O", 0.6227, 0.486, 0.831], ["O", 0.7387, 0.4259, 0.2171], ["O", 0.3907, 0.7205, 0.7593], ["Ge", 0.1723, 0.5214, 0.5011], ["Ge", 0.0496, 0.185, 0.4812], ["Ge", 0.5262, 0.5857, 0.4111], ["O", 0.5858, 0.8694, 0.8305], ["O", 0.1864, 0.4783, 0.3415], ["O", 0.1509, 0.0434, 0.6377], ["Ge", 0.2186, 0.1622, 0.8365], ["O", 0.349, 0.8026, 0.1945], ["O", 0.3589, 0.619, 0.2584], ["O", 0.5722, 0.6216, 0.4688], ["O", 0.9089, 0.8112, 0.6233], ["O", 0.5695, 0.3433, 0.5537], ["O", 0.1424, 0.1093, 0.3201], ["O", 0.5655, 0.9555, 0.9142], ["O", 0.7646, 0.6368, 0.6905], ["O", 0.2158, 0.2343, 0.7276], ["O", 0.3932, 0.303, 0.6225], ["O", 0.855, 0.8066, 0.2066], ["O", 0.054, 0.5824, 0.4899], ["O", 0.3311, 0.6544, 0.4788], ["Ge", 0.8218, 0.414, 0.3926], ["O", 0.336, 0.9854, 0.5094], ["O", 0.0104, 0.3711, 0.8905], ["O", 0.3672, 0.1031, 0.2932], ["O", 0.6195, 0.1031, 0.4892], ["O", 0.8327, 0.4804, 0.8796], ["Ge", 0.9606, 0.0434, 0.3249], ["Ge", 0.0098, 0.3418, 0.3295], ["O", 0.1958, 0.6894, 0.4085], ["Si", 0.8033, 0.7853, 0.6662], ["O", 0.9383, 0.5416, 0.6492], ["O", 0.3284, 0.1573, 0.793], ["O", 0.2085, 0.6222, 0.6517], ["O", 0.6191, 0.8413, 0.2187], ["Ge", 0.9127, 0.9238, 0.8487], ["O", 0.4033, 0.0551, 0.6091], ["Si", 0.5886, 0.6831, 0.6006], ["O", 0.1235, 0.8065, 0.6657], ["Ge", 0.1965, 0.5447, 0.2847], ["O", 0.3831, 0.1422, 0.7021], ["O", 0.9097, 0.4192, 0.3425], ["O", 0.6868, 0.9541, 0.7411], ["O", 0.4305, 0.6665, 0.395], ["O", 0.6732, 0.6346, 0.3768], ["O", 0.0755, 0.6164, 0.7297], ["O", 0.693, 0.7298, 0.2924], ["O", 0.7761, 0.5928, 0.522], ["O", 0.414, 0.1323, 0.4275], ["O", 0.9265, 0.3904, 0.8007], ["O", 0.0509, 0.374, 0.2688], ["Ge", 0.7157, 0.707, 0.5054], ["O", 0.6323, 0.3792, 0.4661], ["Ge", 0.3118, 0.9294, 0.566], ["Ge", 0.7146, 0.2581, 0.2263], ["O", 0.4219, 0.6097, 0.6059], ["O", 0.907, 0.6411, 0.7956], ["Si", 0.0165, 0.9483, 0.468], ["O", 0.9409, 0.1748, 0.3518], ["O", 0.1604, 0.4315, 0.7518], ["O", 0.5392, 0.1169, 0.2123], ["O", 0.9514, 0.1627, 0.7389], ["O", 0.0299, 0.0749, 0.4324], ["O", 0.1679, 0.5036, 0.5607], ["O", 0.8454, 0.2328, 0.2023], ["Si", 0.5548, 0.3882, 0.6054], ["O", 0.6487, 0.3586, 0.6422], ["O", 0.6199, 0.5549, 0.605], ["Ge", 0.6844, 0.0082, 0.8689], ["Ge", 0.7638, 0.8493, 0.2462], ["Ge", 0.455, 0.0303, 0.4643], ["O", 0.6468, 0.3447, 0.3758], ["O", 0.6735, 0.2099, 0.2864], ["Si", 0.6972, 0.423, 0.5172], ["Ge", 0.2781, 0.5639, 0.7892], ["O", 0.0854, 0.8521, 0.454], ["O", 0.6544, 0.7617, 0.552], ["Ge", 0.5216, 0.312, 0.4184], ["Ge", 0.0593, 0.6835, 0.4421], ["Ge", 0.5009, 0.0757, 0.2722], ["O", 0.6669, 0.7843, 0.6443], ["Si", 0.1095, 0.2659, 0.7574], ["O", 0.8975, 0.5869, 0.4144], ["Ge", 0.8669, 0.3505, 0.8577], ["H", 0.9523, 0.8478, 0.2168], ["H", 0.8074, 0.4756, 0.1933], ["H", 0.3943, 0.8943, 0.1797], ["H", 0.9305, 0.2797, 0.2213], ["H", 0.0104, 0.2834, 0.8943], ["H", 0.1551, 0.5271, 0.8558], ["H", 0.3929, 0.3441, 0.8776], ["H", 0.4898, 0.8608, 0.9084]]}, "definitions": "The barrier for holes is the channel's valence edge less the insulator's, and that for electrons is the insulator's conduction edge less the channel's. By our own rule, the glass's valence edge passes over one filled level for every 20 anions, which in oxides usually puts it 0.2 to 0.7 eV under the highest, and with nitrogen can put it further. Its conduction edge passes over up to as many empty levels that are spread over fewer than ten atoms.", "run_times": ["r²SCAN and HSE06 on the channel in our DFT code, 2 runs (3 to 12 atoms): 22 to 28 s each on 16 vCPUs (AMD EPYC, Intel Xeon).", "melt, quench and vibrations of the glass with PET-MAD, 6 runs (111 atoms): 1,515 to 1,641 s each on 4 vCPUs (AMD EPYC).", "r²SCAN relaxation of the glass in our DFT code, 6 runs (111 atoms): 100 to 684 s each on 16 vCPUs (AMD EPYC).", "levels of the glass in our DFT code, once with HSE06 and twice with dielectric-dependent PBE0, 6 runs (111 atoms): 326 to 715 s each on 16 vCPUs (AMD EPYC, Intel Xeon).", "melt and quench of the film with PET-MAD, 16 runs (141 atoms): 900 to 4,262 s each on 4 vCPUs (AMD EPYC, Intel Xeon).", "relaxation of the sheet on the film with PET-MAD and D3, 16 runs (177 atoms): 357 to 1,102 s each on 4 vCPUs (AMD EPYC, Intel Xeon).", "r²SCAN+rVV10 relaxation of the stack in our DFT code, 16 runs (177 atoms): 71 to 198 s each on 16 vCPUs (AMD EPYC, Intel Xeon)."]}